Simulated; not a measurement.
{"formula": "KZrVF7", "space_group": "Pnna", "property": "magnetic ordering temperature, exchange couplings and magnons", "method": {"name": "r²SCAN+U (U = 1 eV on V) fit to collinear orders' energies, with a classical Monte Carlo", "program": "The DFT code and UppASD 6.0.2", "known_error": "On oxides and fluorides with a U it was mostly too low, and came within a quarter of the measured ordering temperature for 7 of 9 in our first test but only 1 of 11 in a second, where it gave 0.1 to 2 times the measured one, and it was far too high for a ferromagnetic iodide."}, "notes": ["These values belong to the calculated collinear order, which may well not be the real one, and another order would have others.", "The couplings are from the energies of collinear orders, with the relaxed crystal held. 15 runs were made, in cells of up to 80 atoms. The k-meshes have 8 to 18 points.", "The model leaves out anisotropy, which can hold a collinear order against a small gain.", "The Curie–Weiss temperature is much rougher than an ordering temperature, and can have the wrong sign where couplings compete.", "A coupling's neighbours are the number of such pairs that an atom of its first site has, on average.", "With the same couplings, quantum spins S would have mean-field and Curie–Weiss temperatures (S + 1)/S times as large as these classical ones.", "With a U the couplings and magnons may still be too strong. Classical spins order too low, which can hide that in the temperature.", "The remaining notes are on the crystal's structure and ground state.", "In our tests on five chlorides and bromides, the gap in r²SCAN with a U was up to 1.5 eV too narrow. We have tested no fluoride, whose gap may be several eV too narrow.", "r²SCAN+U can choose the wrong magnetic order, or give one to a crystal that really has none."], "caution": "The crystal's structure or ground state is in some doubt; see the notes after the results.", "values": {"curie_temperature_K": null, "mean_field_temperature_K": null, "curie_weiss_temperature_K": 0.24, "model_keeps_the_order": false, "magnon_bandwidth_meV": null, "mean_spins_with_what_they_induce_μB": {"V": 3.0}, "chief_couplings": [{"pair": "V–V", "distance_Å": 5.2, "neighbours": 2, "J_meV": -0.01}, {"pair": "V–V", "distance_Å": 5.51, "neighbours": 4, "J_meV": 0.02}, {"pair": "V–V", "distance_Å": 6.41, "neighbours": 2, "J_meV": -0.02}, {"pair": "V–V", "distance_Å": 6.43, "neighbours": 4, "J_meV": 0.02}, {"pair": "V–V", "distance_Å": 7.85, "neighbours": 2, "J_meV": -0.02}, {"pair": "V–V", "distance_Å": 8.25, "neighbours": 4, "J_meV": 0.0}]}, "structure": {"cell": {"a": 11.156, "b": 7.847, "c": 6.413}, "sites": [["K", "4c", 0.25, 0, 0.2291], ["Zr", "4d", 0.594, 0.25, 0.25], ["V", "4d", 0.9028, 0.25, 0.25], ["F", "4d", 0.4149, 0.25, 0.25], ["F", "8e", 0.0444, 0.1846, 0.446], ["F", "8e", 0.1042, 0.0035, 0.8478], ["F", "8e", 0.251, 0.2049, 0.5689]], "relaxed_in": "r²SCAN+U (U = 1 eV on V)", "starting_structure": "a measured one from the Crystallography Open Database"}, "ground_state": {"method": "r²SCAN+U", "program": "dft", "energy_above_hull_meV_per_atom": 7, "magnetic_order": "ferromagnetic", "kind_of_order_is_decided_in_this_method": false}, "notes_on_the_results": {"notes": ["They are fitted to E = −Σ J e·e over pairs of unit vectors, so a positive J favours parallel spins. There are 7 couplings, out to 8.3 Å, which take in those of longer bonds. The fit misses the energies by 0.00 meV per spin, where those energies span 0.17 meV per spin.", "All of one atom's couplings add up to: V +0.06 meV.", "Cooled in UppASD, the model ends in a spiral with a period of about 12 Å, 0.02 meV per spin below this order. That gain is 36.2% of the cooled state's energy. In that state the V–V pairs at 5.51 Å that are parallel in this order have a mean cosine of +0.07, and the V–V pairs at 6.41 Å that are parallel in this order have a mean cosine of −0.65.", "In a classical Monte Carlo (UppASD) the cooled state orders at 0.18 K, against 0.39 K in mean field. Since that state isn't the collinear order that was calculated, neither of its temperatures is given as a value.", "The remaining notes are on the crystal's structure and ground state.", "The magnetic order is undecided, since the lowest states are too close to rank with confidence."]}, "run_times": {"this_property": ["r²SCAN+U single point, 15 runs (spin-polarised): from 14 s (40 atoms, 18 k-points) to 43 s (80 atoms, 12 k-points) on 16 vCPUs (AMD EPYC), summing to 7.4 min.", "UppASD, classical Heisenberg Monte Carlo temperature scan with the model's ground state (4 spins and 36 couplings per cell, supercells of some thousands of spins): 40 s on 16 vCPUs (AMD EPYC).", "Together these used 2.2 vCPU-hours."]}}